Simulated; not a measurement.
{"formula": "CaLa2Al", "space_group": "P4/mmm", "property": "magnetic moments under pressure", "method": {"name": "r²SCAN, from cells of slightly less and more volume with the shape and atoms relaxed, at 0 K", "program": "dft", "known_error": "In our tests of r²SCAN on three strongly magnetic metals, the net moment's fall with pressure was within 12% of the measured one in two of them, but three times too small in YFe₂, and in 29 crystals whose d ln m/d ln V was 1 or more, another meta-GGA found no magnetic order in half, and typically differed by a factor of two in the rest."}, "caution": "Some of these results are doubtful; see the notes after them.", "structure": {"cell": {"a": 3.707, "c": 10.219}, "sites": [["Ca", "1a", 0, 0, 0], ["La", "2h", 0.5, 0.5, 0.3112], ["Al", "1b", 0, 0, 0.5]], "relaxed_in": "r²SCAN", "starting_structure": "a calculated one from the Alexandria database"}, "values": {"log_moment_slope_with_log_volume": 1.19, "hydrostatic_bulk_modulus_GPa": 27.2}, "ground_state": {"method": "r²SCAN", "program": "dft", "energy_above_hull_meV_per_atom": 93, "magnetic_order": "antiferromagnetic", "kind_of_order_is_decided_in_this_method": false}, "notes_on_the_results": {"notes": ["With 2% less and more volume (steps of 0.02 in ln V), and the shape and atoms relaxed, in the same magnetic order, the pressure changes by +0.56 and −0.53 GPa, which is a bulk modulus of 27.2 GPa. Each 1% of volume changes a by 0.30% and c by 0.40%.", "The integral of the spin density's size, which is 0.32 μB per atom, changes by −2.61% when squeezed and by +2.14% when stretched, so d ln m/d ln V is 1.19.", "Its elastic constants didn't settle whether the structure is mechanically stable, and these results are for it with its symmetry kept.", "The remaining notes are on the crystal's structure and ground state.", "The magnetic order is undecided, since the lowest states are too close to rank with confidence. DFT often gives a metal weak moments that the real one lacks, so this one's may not be real.", "In its magnetic order, a distortion strains the crystal by up to 0.3%, which is averaged out in the structure that is given."]}, "run_times": {"this_property": ["r²SCAN relaxation in a fixed cell, 8 runs (8 atoms, 300 k-points, spin-polarised): from 27 s (1 step) to 65 s (3 steps) on 16 vCPUs (Intel Xeon), summing to 5.8 min."]}}